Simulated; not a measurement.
{"material": "amorphous Ba₂Y₂O₅ on InP", "family": "amorphous insulators on silicon, germanium and other cubic channels", "design": {"channel": "InP", "host": "Y", "guest": "Ba", "share": 0.5, "nitrogen": 0}, "what": "one periodic stack of amorphous Ba₂Y₂O₅ and InP(001), with two interfaces", "formula": "Ba28In48Y28O82P40", "method": "A stack is periodic, with two abrupt interfaces on InP(001), and has no native oxide, interlayer, hydrogen or fixed charge. Both of the channel's faces end in In. The insulator has just enough extra anions to take the electrons of the faces' cut bonds. The insulator was melted and quenched between the faces by the learned potential PET-MAD, with every mass set to 25 u, under restraints that keep the channel whole, its back bonds free of anions, the anions apart and the film unpolarised. Then r²SCAN relaxed it for up to about eight steps at one k-point, with the channel's inner planes held, and lined up the two sides by the potentials at their atoms. The insulator's edges are medians over 6 cells of the glass alone, which PET-MAD quenched and r²SCAN relaxed. They are from PBE0 with 1/ε∞ of exact exchange, in one snapshot of PET-MAD's zero-point and 300 K vibrations. The channel's edges are HSE06's at r²SCAN's lattice, with the valence edge raised as spin–orbit coupling raises r²SCAN's. The code is our DFT code, but for the channel's lattice and spin–orbit shift and the glass's ε∞, which are VASP's.", "check_against_measurements": {"summary": "This method failed its check, against internal photoemission from one group on 12 channels and photoemission from seven groups on silicon. Between channels, a change in the insulator's conduction edge over the channel's valence edge was 0.68 eV off (root mean square), where 0.5 was allowed and predicting no change gives 0.70. A change of insulator was 0.69 eV off for electrons, against 0.64, and 0.87 for holes, against 0.92. Without silica, both were about twice as far off as predicting no change. Against internal photoemission, the conduction edges of insulators other than silica lay 0.5 eV too low on silicon, on average, and 0.5 eV too high on germanium. Barriers for holes were 0.7 eV too high on average, and Al₂O₃'s and HfO₂'s on silicon 0.9 to 2.3 eV too high. Nine of the alloy channels weren't compared, SiGe among them. The channel's gap, which the barrier for electrons subtracts, is unchecked, as are the density, the permittivity and the bonds.", "properties": {}}, "caveats": ["The potential feels no long-range field, and it sets where the ions near the interface end up, and so the interface's dipole. Melting eight pairs again in r²SCAN moved their mean barriers by up to 0.7 eV, and the standard errors leave that out.", "A stack has a gap if r²SCAN gives it over 0.3 eV at its one k-point. The others are averaged in, and the mean is unsound if they are the majority.", "By our own rule, a cell is partly crystallised if its cations' strongest Bragg peak is over half a perfect crystal's. Glassy ones have 0.15 to 0.4 of it, and some lie between.", "The hybrid's gaps of these glasses can miss those of real films by about 2 eV either way. Silica's is 9.9 eV against a measured 8.9 (Afanas'ev and Stesmans, 2000)."], "this_stack": {"electron_barrier_ev": 1.973, "hole_barrier_ev": 1.211, "r2scan_gap_at_one_k_point_ev": 1.51}, "mean_of_all_stacks": {"electron_barrier_ev": 1.801, "hole_barrier_ev": 1.383, "percent_with_a_gap": 100.0}, "partly_crystallised": false, "strongest_bragg_peak_of_the_cations": 0.314, "mean_atom_of_the_channel_faces": {"bonds_to_insulator_anions": 2.188, "bonds_to_insulator_cations": 0.062, "bonds_along_the_face": 0.0, "share_with_under_four_bonds": 0.0}, "largest_force_left_ev_angstrom": 0.088, "quench_ps": 13.8, "structure_from_learned_potential": {"lattice_angstrom": [[11.81, 0.0, 0.0], [0.0, 11.81, 0.0], [0.0, 0.0, 36.263]], "sites_fractional": [["In", 0.9738, 0.9687, 0.4041], ["In", 0.2162, 0.1768, 0.4086], ["In", 0.9699, 0.4557, 0.4109], ["In", 0.2826, 0.8032, 0.4138], ["In", 0.5209, 0.0153, 0.406], ["In", 0.7286, 0.2297, 0.401], ["In", 0.5139, 0.5318, 0.4118], ["In", 0.7649, 0.7422, 0.4106], ["P", 0.1253, 0.3556, 0.3735], ["P", 0.3752, 0.117, 0.3647], ["P", 0.1277, 0.8691, 0.367], ["P", 0.3731, 0.6412, 0.3718], ["P", 0.6109, 0.3807, 0.3687], ["P", 0.8692, 0.1142, 0.3647], ["P", 0.6324, 0.8666, 0.3696], ["P", 0.8811, 0.6104, 0.3693], ["In", 0.9985, 0.2472, 0.3265], ["In", 0.2464, 0.995, 0.3245], ["In", 0.0009, 0.7439, 0.3267], ["In", 0.249, 0.4996, 0.33], ["In", 0.4944, 0.2512, 0.3257], ["In", 0.7444, 0.9924, 0.3247], ["In", 0.4998, 0.7506, 0.3267], ["In", 0.7463, 0.4967, 0.3267], ["P", 0.125, 0.125, 0.285], ["P", 0.375, 0.375, 0.285], ["P", 0.125, 0.625, 0.285], ["P", 0.375, 0.875, 0.285], ["P", 0.625, 0.125, 0.285], ["P", 0.875, 0.375, 0.285], ["P", 0.625, 0.625, 0.285], ["P", 0.875, 0.875, 0.285], ["In", 0.0, 0.0, 0.2443], ["In", 0.25, 0.25, 0.2443], ["In", 0.0, 0.5, 0.2443], ["In", 0.25, 0.75, 0.2443], ["In", 0.5, 0.0, 0.2443], ["In", 0.75, 0.25, 0.2443], ["In", 0.5, 0.5, 0.2443], ["In", 0.75, 0.75, 0.2443], ["P", 0.125, 0.375, 0.2035], ["P", 0.375, 0.125, 0.2035], ["P", 0.125, 0.875, 0.2035], ["P", 0.375, 0.625, 0.2035], ["P", 0.625, 0.375, 0.2035], ["P", 0.875, 0.125, 0.2035], ["P", 0.625, 0.875, 0.2035], ["P", 0.875, 0.625, 0.2035], ["In", 0.0, 0.25, 0.1628], ["In", 0.25, 0.0, 0.1628], ["In", 0.0, 0.75, 0.1628], ["In", 0.25, 0.5, 0.1628], ["In", 0.5, 0.25, 0.1628], ["In", 0.75, 0.0, 0.1628], ["In", 0.5, 0.75, 0.1628], ["In", 0.75, 0.5, 0.1628], ["P", 0.125, 0.125, 0.1221], ["P", 0.375, 0.375, 0.1221], ["P", 0.125, 0.625, 0.1221], ["P", 0.375, 0.875, 0.1221], ["P", 0.625, 0.125, 0.1221], ["P", 0.875, 0.375, 0.1221], ["P", 0.625, 0.625, 0.1221], ["P", 0.875, 0.875, 0.1221], ["In", 0.9955, 0.0014, 0.0808], ["In", 0.2499, 0.2508, 0.0817], ["In", 0.9988, 0.503, 0.0829], ["In", 0.2574, 0.7495, 0.0799], ["In", 0.4945, 0.004, 0.0796], ["In", 0.7488, 0.2477, 0.082], ["In", 0.4961, 0.5065, 0.0814], ["In", 0.7492, 0.7548, 0.0809], ["P", 0.127, 0.3826, 0.0426], ["P", 0.3733, 0.1384, 0.0358], ["P", 0.1319, 0.8835, 0.0399], ["P", 0.3955, 0.6409, 0.0371], ["P", 0.6202, 0.3752, 0.043], ["P", 0.8565, 0.114, 0.0396], ["P", 0.6224, 0.8776, 0.0399], ["P", 0.8851, 0.6329, 0.0404], ["In", 0.9849, 0.2585, 0.0116], ["In", 0.224, 0.039, 0.9981], ["In", 0.0387, 0.7274, 0.0017], ["In", 0.2637, 0.5059, 0.0058], ["In", 0.4876, 0.2827, 0.995], ["In", 0.7034, 0.0017, 0.9885], ["In", 0.5549, 0.7521, 0.9869], ["In", 0.7543, 0.4992, 0.0073], ["Y", 0.5227, 0.2208, 0.9034], ["O", 0.7344, 0.8011, 0.7237], ["O", 0.6585, 0.8684, 0.9524], ["O", 0.1682, 0.0176, 0.6694], ["Y", 0.5741, 0.6639, 0.6036], ["Y", 0.4195, 0.3221, 0.4828], ["O", 0.5842, 0.3423, 0.9479], ["O", 0.4159, 0.1828, 0.6728], ["Ba", 0.9571, 0.7242, 0.7348], ["O", 0.4964, 0.7029, 0.7732], ["Ba", 0.5109, 0.477, 0.7891], ["O", 0.3431, 0.1999, 0.8927], ["Ba", 0.4761, 0.1226, 0.7352], ["O", 0.4346, 0.5514, 0.6304], ["O", 0.2012, 0.0727, 0.5199], ["O", 0.3524, 0.3912, 0.9716], ["O", 0.9241, 0.6923, 0.8075], ["O", 0.613, 0.5082, 0.7283], ["O", 0.6092, 0.3029, 0.6381], ["O", 0.4144, 0.5012, 0.4579], ["Ba", 0.1912, 0.5676, 0.4884], ["Y", 0.7193, 0.4064, 0.8649], ["Ba", 0.7973, 0.3866, 0.743], ["Ba", 0.6488, 0.1738, 0.8071], ["Y", 0.9899, 0.1045, 0.6622], ["O", 0.2111, 0.7669, 0.4632], ["O", 0.089, 0.151, 0.9774], ["O", 0.3913, 0.9316, 0.4347], ["O", 0.4204, 0.7315, 0.696], ["O", 0.1524, 0.1187, 0.8156], ["O", 0.9208, 0.509, 0.6985], ["O", 0.543, 0.3587, 0.865], ["O", 0.0159, 0.6306, 0.5382], ["O", 0.9355, 0.939, 0.7603], ["O", 0.6819, 0.6474, 0.6544], ["Y", 0.7476, 0.4457, 0.4703], ["O", 0.5996, 0.1397, 0.9741], ["O", 0.301, 0.6436, 0.546], ["Ba", 0.2996, 0.3042, 0.8233], ["O", 0.8848, 0.8493, 0.4372], ["Y", 0.3216, 0.8144, 0.5642], ["O", 0.6985, 0.1737, 0.7289], ["O", 0.363, 0.9635, 0.7656], ["O", 0.6031, 0.0671, 0.8841], ["O", 0.7774, 0.5521, 0.5166], ["O", 0.4326, 0.8779, 0.8557], ["Ba", 0.8066, 0.7211, 0.9264], ["O", 0.1612, 0.6224, 0.9768], ["O", 0.6218, 0.1902, 0.5635], ["Y", 0.7142, 0.1687, 0.6655], ["Y", 0.9361, 0.4661, 0.5351], ["Y", 0.0119, 0.2296, 0.8262], ["O", 0.6041, 0.3509, 0.4846], ["O", 0.2264, 0.7941, 0.624], ["O", 0.7728, 0.0307, 0.5222], ["O", 0.8281, 0.0701, 0.9495], ["O", 0.1319, 0.8502, 0.5593], ["Y", 0.2197, 0.2217, 0.5553], ["O", 0.7447, 0.8685, 0.8735], ["O", 0.3313, 0.2998, 0.604], ["Y", 0.3101, 0.6598, 0.7487], ["O", 0.4583, 0.7486, 0.9384], ["Ba", 0.5931, 0.9583, 0.5606], ["O", 0.4238, 0.8856, 0.521], ["O", 0.4802, 0.1458, 0.5035], ["O", 0.9635, 0.9855, 0.6159], ["Y", 0.0885, 0.6867, 0.5907], ["O", 0.9524, 0.7002, 0.6325], ["Y", 0.145, 0.9662, 0.6074], ["Ba", 0.1116, 0.4129, 0.7239], ["Ba", 0.1629, 0.9774, 0.7449], ["O", 0.8701, 0.2255, 0.6399], ["Ba", 0.8322, 0.7543, 0.5229], ["O", 0.6324, 0.1237, 0.435], ["O", 0.6064, 0.0456, 0.6357], ["O", 0.8634, 0.3686, 0.984], ["Ba", 0.7991, 0.8627, 0.6368], ["Y", 0.666, 0.1721, 0.5014], ["O", 0.8368, 0.0265, 0.6849], ["Y", 0.5713, 0.8904, 0.8956], ["Y", 0.7713, 0.9772, 0.7388], ["O", 0.2747, 0.5177, 0.7898], ["O", 0.1137, 0.1615, 0.6041], ["O", 0.9923, 0.4683, 0.468], ["O", 0.1108, 0.2524, 0.6808], ["Y", 0.0096, 0.9959, 0.9463], ["O", 0.0062, 0.3622, 0.7853], ["O", 0.8759, 0.4689, 0.5946], ["Y", 0.3483, 0.4853, 0.5778], ["Ba", 0.5171, 0.5321, 0.9244], ["Ba", 0.6751, 0.3958, 0.5693], ["O", 0.8426, 0.337, 0.4286], ["O", 0.726, 0.4407, 0.8084], ["Y", 0.7479, 0.248, 0.9571], ["Ba", 0.7264, 0.6787, 0.8181], ["Ba", 0.2568, 0.0215, 0.8677], ["O", 0.7012, 0.7715, 0.5748], ["O", 0.267, 0.5456, 0.7036], ["Ba", 0.0823, 0.9057, 0.4931], ["O", 0.0967, 0.3446, 0.8649], ["Ba", 0.2484, 0.7644, 0.9324], ["Ba", 0.885, 0.1488, 0.5701], ["O", 0.6275, 0.9768, 0.7822], ["O", 0.9916, 0.8122, 0.9541], ["Y", 0.2515, 0.1797, 0.6482], ["O", 0.6597, 0.6139, 0.439], ["Y", 0.7994, 0.0655, 0.8854], ["O", 0.1913, 0.545, 0.6127], ["O", 0.3141, 0.3715, 0.5285], ["Ba", 0.0061, 0.2425, 0.477], ["O", 0.207, 0.9683, 0.9456], ["O", 0.7548, 0.2507, 0.8985], ["O", 0.5226, 0.5448, 0.5596], ["O", 0.662, 0.611, 0.9734], ["O", 0.4649, 0.8047, 0.6033], ["Ba", 0.0521, 0.3712, 0.6209], ["Ba", 0.9552, 0.9043, 0.8255], ["Y", 0.3558, 0.0303, 0.4878], ["O", 0.4596, 0.2702, 0.7816], ["Ba", 0.4765, 0.4055, 0.6797], ["Ba", 0.4998, 0.657, 0.5014], ["O", 0.3314, 0.0493, 0.6038], ["Ba", 0.184, 0.2992, 0.9273], ["Y", 0.8469, 0.5634, 0.6467], ["O", 0.9923, 0.0188, 0.8899], ["O", 0.1623, 0.7606, 0.7545], ["Y", 0.2996, 0.6458, 0.6543], ["Y", 0.4969, 0.1835, 0.6095], ["Y", 0.4809, 0.8741, 0.796], ["Ba", 0.4146, 0.9269, 0.6576], ["O", 0.8209, 0.3077, 0.5126], ["O", 0.2983, 0.2075, 0.4565], ["O", 0.0609, 0.3203, 0.5447], ["O", 0.8516, 0.1305, 0.8319], ["O", 0.7037, 0.5756, 0.8838], ["Ba", 0.0776, 0.5352, 0.8212], ["O", 0.0866, 0.0742, 0.4343], ["Y", 0.5973, 0.683, 0.7113]]}, "structure_after_r2scan": {"lattice_angstrom": [[11.81, 0.0, 0.0], [0.0, 11.81, 0.0], [0.0, 0.0, 36.263]], "sites_fractional": [["In", 0.9747, 0.9703, 0.403], ["In", 0.2166, 0.1774, 0.4072], ["In", 0.9722, 0.4556, 0.4106], ["In", 0.2825, 0.8028, 0.4129], ["In", 0.5207, 0.0153, 0.4059], ["In", 0.7285, 0.2309, 0.4011], ["In", 0.5188, 0.5306, 0.4121], ["In", 0.7661, 0.7409, 0.4095], ["P", 0.1272, 0.3566, 0.3723], ["P", 0.3769, 0.1175, 0.364], ["P", 0.1283, 0.8693, 0.366], ["P", 0.3756, 0.6404, 0.3719], ["P", 0.6115, 0.3806, 0.368], ["P", 0.869, 0.1156, 0.364], ["P", 0.6319, 0.866, 0.3694], ["P", 0.8831, 0.61, 0.3685], ["In", 0.999, 0.248, 0.3267], ["In", 0.2473, 0.9957, 0.3246], ["In", 0.001, 0.744, 0.3268], ["In", 0.2504, 0.5001, 0.3305], ["In", 0.4952, 0.2519, 0.3257], ["In", 0.7442, 0.9923, 0.325], ["In", 0.4998, 0.7504, 0.3269], ["In", 0.747, 0.4968, 0.327], ["P", 0.125, 0.125, 0.285], ["P", 0.375, 0.375, 0.285], ["P", 0.125, 0.625, 0.285], ["P", 0.375, 0.875, 0.285], ["P", 0.625, 0.125, 0.285], ["P", 0.875, 0.375, 0.285], ["P", 0.625, 0.625, 0.285], ["P", 0.875, 0.875, 0.285], ["In", 0.0, 0.0, 0.2443], ["In", 0.25, 0.25, 0.2443], ["In", 0.0, 0.5, 0.2443], ["In", 0.25, 0.75, 0.2443], ["In", 0.5, 0.0, 0.2443], ["In", 0.75, 0.25, 0.2443], ["In", 0.5, 0.5, 0.2443], ["In", 0.75, 0.75, 0.2443], ["P", 0.125, 0.375, 0.2035], ["P", 0.375, 0.125, 0.2035], ["P", 0.125, 0.875, 0.2035], ["P", 0.375, 0.625, 0.2035], ["P", 0.625, 0.375, 0.2035], ["P", 0.875, 0.125, 0.2035], ["P", 0.625, 0.875, 0.2035], ["P", 0.875, 0.625, 0.2035], ["In", 0.0, 0.25, 0.1628], ["In", 0.25, 0.0, 0.1628], ["In", 0.0, 0.75, 0.1628], ["In", 0.25, 0.5, 0.1628], ["In", 0.5, 0.25, 0.1628], ["In", 0.75, 0.0, 0.1628], ["In", 0.5, 0.75, 0.1628], ["In", 0.75, 0.5, 0.1628], ["P", 0.125, 0.125, 0.1221], ["P", 0.375, 0.375, 0.1221], ["P", 0.125, 0.625, 0.1221], ["P", 0.375, 0.875, 0.1221], ["P", 0.625, 0.125, 0.1221], ["P", 0.875, 0.375, 0.1221], ["P", 0.625, 0.625, 0.1221], ["P", 0.875, 0.875, 0.1221], ["In", 0.9961, 0.0007, 0.0802], ["In", 0.2517, 0.2493, 0.0817], ["In", 0.9997, 0.502, 0.0831], ["In", 0.2576, 0.7488, 0.0794], ["In", 0.4948, 0.0031, 0.0792], ["In", 0.7485, 0.2475, 0.0815], ["In", 0.4961, 0.5066, 0.0807], ["In", 0.7485, 0.7549, 0.081], ["P", 0.1271, 0.3801, 0.043], ["P", 0.378, 0.1415, 0.0351], ["P", 0.1339, 0.8833, 0.0384], ["P", 0.3945, 0.6403, 0.0354], ["P", 0.6216, 0.3765, 0.0419], ["P", 0.8561, 0.1135, 0.039], ["P", 0.6248, 0.8788, 0.0387], ["P", 0.8831, 0.6307, 0.0409], ["In", 0.9836, 0.2601, 0.0109], ["In", 0.2207, 0.051, 0.9986], ["In", 0.034, 0.7232, 0.0014], ["In", 0.2633, 0.4989, 0.0049], ["In", 0.4948, 0.284, 0.9926], ["In", 0.7087, 0.0038, 0.9869], ["In", 0.574, 0.7529, 0.984], ["In", 0.7577, 0.4968, 0.0054], ["Y", 0.528, 0.2171, 0.9016], ["O", 0.7427, 0.802, 0.7206], ["O", 0.6737, 0.8689, 0.9505], ["O", 0.1752, 0.0156, 0.6662], ["Y", 0.5768, 0.6604, 0.6039], ["Y", 0.4217, 0.3209, 0.4813], ["O", 0.5912, 0.3427, 0.9451], ["O", 0.4194, 0.1831, 0.6715], ["Ba", 0.9644, 0.7215, 0.7319], ["O", 0.5028, 0.7007, 0.7705], ["Ba", 0.5157, 0.4748, 0.79], ["O", 0.3508, 0.1939, 0.8889], ["Ba", 0.487, 0.1188, 0.7329], ["O", 0.437, 0.5498, 0.6295], ["O", 0.1964, 0.0777, 0.5188], ["O", 0.3556, 0.389, 0.9695], ["O", 0.9358, 0.6871, 0.8061], ["O", 0.6183, 0.508, 0.7282], ["O", 0.6147, 0.3021, 0.6378], ["O", 0.4176, 0.5017, 0.4573], ["Ba", 0.1973, 0.5665, 0.4881], ["Y", 0.7244, 0.4057, 0.8642], ["Ba", 0.8015, 0.3831, 0.7425], ["Ba", 0.6558, 0.1709, 0.8063], ["Y", 0.9955, 0.1015, 0.6595], ["O", 0.2059, 0.7667, 0.4611], ["O", 0.0863, 0.1552, 0.9765], ["O", 0.3862, 0.9361, 0.4332], ["O", 0.4263, 0.7272, 0.6938], ["O", 0.1536, 0.1037, 0.8155], ["O", 0.928, 0.5046, 0.6981], ["O", 0.5494, 0.356, 0.863], ["O", 0.0204, 0.6329, 0.538], ["O", 0.9457, 0.934, 0.7575], ["O", 0.6851, 0.6454, 0.654], ["Y", 0.7561, 0.4412, 0.4706], ["O", 0.6026, 0.1393, 0.9703], ["O", 0.322, 0.6375, 0.5414], ["Ba", 0.3021, 0.2873, 0.82], ["O", 0.8853, 0.8497, 0.4348], ["Y", 0.3252, 0.8058, 0.5618], ["O", 0.7062, 0.1724, 0.727], ["O", 0.3699, 0.9628, 0.7643], ["O", 0.6092, 0.0642, 0.8825], ["O", 0.7802, 0.5528, 0.5161], ["O", 0.4449, 0.8761, 0.853], ["Ba", 0.817, 0.7208, 0.9234], ["O", 0.1556, 0.6147, 0.9774], ["O", 0.6179, 0.1907, 0.5618], ["Y", 0.7206, 0.1665, 0.664], ["Y", 0.9405, 0.4694, 0.5352], ["Y", 0.0155, 0.2171, 0.826], ["O", 0.6076, 0.3464, 0.4781], ["O", 0.2297, 0.794, 0.6219], ["O", 0.7744, 0.0304, 0.5208], ["O", 0.8337, 0.0695, 0.9479], ["O", 0.1381, 0.8466, 0.5572], ["Y", 0.223, 0.2246, 0.555], ["O", 0.7503, 0.8641, 0.871], ["O", 0.333, 0.3017, 0.6034], ["Y", 0.3173, 0.6558, 0.7461], ["O", 0.4751, 0.7523, 0.9357], ["Ba", 0.5921, 0.9571, 0.5604], ["O", 0.4215, 0.8885, 0.5197], ["O", 0.4798, 0.1454, 0.5003], ["O", 0.9698, 0.98, 0.6133], ["Y", 0.0865, 0.69, 0.5918], ["O", 0.9548, 0.7007, 0.6347], ["Y", 0.1526, 0.9676, 0.6045], ["Ba", 0.1179, 0.4088, 0.7238], ["Ba", 0.1699, 0.9737, 0.7421], ["O", 0.8741, 0.2209, 0.636], ["Ba", 0.8338, 0.7546, 0.5235], ["O", 0.6354, 0.1204, 0.4337], ["O", 0.6096, 0.0444, 0.6347], ["O", 0.8655, 0.3681, 0.9813], ["Ba", 0.7996, 0.8615, 0.6373], ["Y", 0.6667, 0.173, 0.5015], ["O", 0.8426, 0.0261, 0.6829], ["Y", 0.5787, 0.8864, 0.8939], ["Y", 0.7809, 0.9767, 0.7374], ["O", 0.2789, 0.5128, 0.7871], ["O", 0.1169, 0.1621, 0.6033], ["O", 0.9915, 0.4672, 0.4676], ["O", 0.1124, 0.249, 0.6801], ["Y", 0.014, 0.995, 0.9453], ["O", 0.0123, 0.3472, 0.7845], ["O", 0.8853, 0.4752, 0.5948], ["Y", 0.3552, 0.4824, 0.5769], ["Ba", 0.5215, 0.5323, 0.9219], ["Ba", 0.6867, 0.3897, 0.5728], ["O", 0.8466, 0.3364, 0.4268], ["O", 0.7347, 0.4365, 0.8079], ["Y", 0.754, 0.2461, 0.9537], ["Ba", 0.7369, 0.6792, 0.8168], ["Ba", 0.2654, 0.0081, 0.8677], ["O", 0.7011, 0.769, 0.5739], ["O", 0.2726, 0.5401, 0.7012], ["Ba", 0.0805, 0.9034, 0.4926], ["O", 0.1046, 0.3356, 0.8631], ["Ba", 0.2737, 0.7794, 0.9545], ["Ba", 0.8941, 0.1436, 0.568], ["O", 0.6326, 0.9757, 0.7784], ["O", 0.9979, 0.812, 0.9537], ["Y", 0.2545, 0.1794, 0.6477], ["O", 0.6652, 0.6118, 0.4374], ["Y", 0.8052, 0.0571, 0.8834], ["O", 0.1953, 0.5493, 0.6094], ["O", 0.3173, 0.3703, 0.5273], ["Ba", 0.0136, 0.2417, 0.4774], ["O", 0.2123, 0.9824, 0.9452], ["O", 0.7655, 0.2471, 0.8952], ["O", 0.5337, 0.5342, 0.5608], ["O", 0.6727, 0.609, 0.9702], ["O", 0.4667, 0.8013, 0.6012], ["Ba", 0.0574, 0.3729, 0.6211], ["Ba", 0.9723, 0.9023, 0.8229], ["Y", 0.3523, 0.0312, 0.4872], ["O", 0.4685, 0.2681, 0.7793], ["Ba", 0.4805, 0.4064, 0.6798], ["Ba", 0.5164, 0.6464, 0.503], ["O", 0.337, 0.0542, 0.6021], ["Ba", 0.1919, 0.289, 0.9252], ["Y", 0.8502, 0.563, 0.6475], ["O", 0.9952, 0.0129, 0.8888], ["O", 0.1712, 0.7581, 0.7489], ["Y", 0.3024, 0.6442, 0.6528], ["Y", 0.4978, 0.1833, 0.6099], ["Y", 0.4893, 0.8722, 0.7937], ["Ba", 0.4137, 0.9242, 0.6558], ["O", 0.8219, 0.3076, 0.512], ["O", 0.295, 0.2123, 0.4551], ["O", 0.0632, 0.3224, 0.5441], ["O", 0.8575, 0.1145, 0.8292], ["O", 0.7047, 0.5765, 0.8816], ["Ba", 0.0814, 0.5222, 0.8188], ["O", 0.0883, 0.0745, 0.4326], ["Y", 0.602, 0.6829, 0.7115]]}, "definitions": "The barrier for holes is the channel's valence edge less the insulator's, and that for electrons is the insulator's conduction edge less the channel's. By our own rule, the glass's valence edge passes over one filled level for every 20 anions, which in oxides usually puts it 0.2 to 0.7 eV under the highest, and with nitrogen can put it further. Its conduction edge passes over up to as many empty levels that are spread over fewer than ten atoms.", "run_times": ["r²SCAN and HSE06 on the channel's crystal in our DFT code (8 atoms): 28 s on 16 vCPUs (AMD EPYC).", "melt, quench and vibrations of the glass with PET-MAD, 6 runs (90 atoms): 1,698 to 1,797 s each on 4 vCPUs (AMD EPYC).", "r²SCAN relaxation of the glass in our DFT code, 6 runs (90 atoms): 256 to 792 s each on 16 vCPUs (AMD EPYC, Intel Xeon).", "levels of the glass in our DFT code, once with HSE06 and twice with dielectric-dependent PBE0, 6 runs (90 atoms): 210 to 489 s each on 16 vCPUs (AMD EPYC).", "melt and quench of the insulator on the channel with PET-MAD, 10 runs (226 atoms): 480 to 1,167 s each on 16 vCPUs (AMD EPYC, Intel Xeon).", "r²SCAN relaxation of the stack in our DFT code, 10 runs (226 atoms): 223 to 738 s each on 16 vCPUs (AMD EPYC, Intel Xeon)."]}